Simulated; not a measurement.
{"formula": "CrAl2", "space_group": "Pnma", "property": "magnetic ground state among collinear orders", "method": {"name": "r²SCAN", "program": "dft", "known_error": "On metals of V to Ni other than oxides and halides in our tests, it told rightly whether a magnet has a net moment or is an antiferromagnet in 82 of 96, made strong magnets' net moments 14% too large on average, and gave moments to 13 of 22 that have no magnetic order."}, "notes": ["The moments are spins alone, and a site's is that within a sphere whose radius is about 0.4 of its atom's shortest bond.", "A label such as Al1 counts that element's sites, in the structure's order.", "r²SCAN puts the magnetic metals Cr, Fe and Co too low in energy beside many of their compounds, so one that has been made can seem unstable, most of all where that element is among its competing phases.", "r²SCAN can give a metal moments that are too large, or that the real one lacks, and can choose the wrong order.", "r²SCAN's large moments on Cr made several metals' volumes over 5% too large in our tests."], "caution": "Some of these results are doubtful; see the notes after them.", "structure": {"cell": {"a": 5.492, "b": 3.855, "c": 8.366}, "sites": [["Cr", "4c", 0.1219, 0.25, 0.0942], ["Al", "4c", 0.1275, 0.25, 0.7578], ["Al", "4c", 0.1282, 0.25, 0.4228]], "relaxed_in": "r²SCAN", "starting_structure": "a calculated one from the Alexandria database"}, "values": {"magnetic_order": "antiferromagnetic", "kind_of_order_is_decided_in_this_method": true, "net_moment_μB_per_formula_unit": 0.0, "site_moments_μB": {"Cr": [2.95, -2.95], "Al1": [0.08, -0.08]}, "list_of_orders": [{"order": "the ground state's order (spins opposed in all of the Cr–Cr pairs at 2.83 Å and none at 3.79 Å)", "energy_meV_per_magnetic_atom": -173}, {"order": "spins opposed in all of the Cr–Cr pairs at 2.83 Å and all at 3.79 Å", "energy_meV_per_magnetic_atom": -90}, {"order": "spins opposed in half of the Cr–Cr pairs at 2.83 Å and half at 3.79 Å", "energy_meV_per_magnetic_atom": -10.1}, {"order": "spins opposed in half of the Cr–Cr pairs at 2.83 Å and all at 3.79 Å", "energy_meV_per_magnetic_atom": -9.6}, {"order": "parallel spins", "energy_meV_per_magnetic_atom": 0}]}, "ground_state": {"method": "r²SCAN", "program": "dft", "energy_above_hull_meV_per_atom": 65}, "notes_on_the_results": {"notes": ["By their coarse meshes of k-points, the list's energies can be several meV off.", "Spins are opposed in all of the Cr–Cr pairs at 2.83 Å and in none at 3.79 Å. The spins form alternating (010) layers, 1.9 Å apart.", "This is the lowest state found from 26 collinear starts. The list's distances and energies, per Cr, are from rougher runs with fewer k-points, on one structure close to the final one. With the two compared states relaxed and with the full k-points, this state lies 138 meV per Cr below parallel spins. The list leaves out further states, from +4.0 up."]}}